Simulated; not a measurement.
{"material": "amorphous TiO₂", "defect": "interstitial N", "method": "These results are calculated by density functional theory, in the hybrid HSE06 unless a key names another functional. The film is modelled by 6 periodic cells, with no surface, which were chosen from 8 for a low energy and a wide gap. First the learned potential PET-MAD-S 1.6 quenched them from the melt at about 50 K/ps, with springs to keep hot anions from pairing. r²SCAN then aged each by keeping whichever of over 100 local disturbances lowered it, and r²SCAN+rVV10 relaxed it to zero stress. Plain r²SCAN then relaxed its atoms once more. Each site is a random hollow of a cell. The film only relaxes about the defect, and isn't melted or annealed with it, so an impurity that was there during growth may be bonded otherwise. The search can move the defect by a bond or more, and to another place at each charge. Our plane-wave PAW DFT code relaxed each charge at fixed volume and spin, first in r²SCAN (500 eV) from distorted starts and from the neighbouring charges' structures, and then in HSE06 (450 eV) from the best of those, at Γ. Spin–orbit coupling and zero-point motion are left out. Charged cells have Kumagai and Oba's correction, and vertical levels that of Gake et al., both in our own code, with the film's dielectric constants from perturbation theory in r²SCAN, at Γ in one to three of its cells.", "known_error": "In our tests, mostly on vacancies, H and main-group guests in oxides and nitrides, a site's thermodynamic level in HSE06 moved by 0.05 eV in VASP at the same structures (root mean square), by 0.2 in a cell four times as large, and by 0.2 with 60% more starts, which moved a mean of six sites by 0.1. Most hardly moved, and a few by 1 eV or more. Those starts moved HSE06's vertical levels by 0.4 eV, and formation energies in both HSE06 and r²SCAN by 0.2, apart from two sites in Si₃N₄. Where we compared them, HSE06's gaps of such cells lay from about 1.5 eV under measured ones (SiO₂ and AlN) to about 1 over (Nb₂O₅), so whether a level near an edge is in a real film's gap isn't settled.", "check_against_measurements": "In HSE06, eleven vertical levels in amorphous oxides were 0.9 eV from measured absorption, photoemission and detrapping energies (root mean square), which misses our bar of 0.6, though an absorption also has the attraction that these leave out. The error in a change was 1.2 eV, against 2.1 for predicting none. HSE06's thermodynamic levels in two silicate glasses failed against redox potentials in melts: under 80% of pairs were in order, and changes were worse than predicting none. A melt compensates each charge and these cells don't, and the errors follow the defect's charge, by about 1 eV for each unit.", "definitions": "A level is the Fermi level at which two relaxed charges are equal in energy, whatever barrier lies between them. A vertical level keeps the atoms of its first charge, and has no attraction between electron and hole. Each method's edges are its own highest filled and lowest empty levels of the same cell with nothing added. They can be tail states, and they and the film's own traps can lie on the miscoordinated atoms that a fast quench leaves. U is the level at which a charge gains an electron less that at which it loses one. It is given only at sites where every carrier is on or beside the defect, so its mean needn't be the difference of the mean levels. A carrier counts as spread if under about half of it lies in a sphere of 15 atoms' volume. So small a cell can't hold a shallow, hydrogen-like state. A state with no unpaired electron is spin-restricted. Each method has its own state of each charge, which is the lowest that it found, except that one with a spread carrier has to be 0.7 eV lower to count, and one with a carrier trapped elsewhere 0.5 eV. Charges that weren't tried can be lower, as the film itself can trap further carriers. A bond is any contact within 0.45 Å of the covalent radii's sum that no third atom bridges at over 80°. Formation energies have the Fermi level at the method's own valence edge, and exchange atoms with N₂ molecules. They leave out what the glass itself gained, where undoing the defect shows a gain. An atom's spin or share is that in its Voronoi cell.", "charges_tried": ["+1", "0", "−1", "−2", "−3"], "site": "5 of 6", "place_angstrom": [5.73, 2.56, -0.02], "the_host_cells_atoms_by_number_of_bonds_in_r2scan": {"O": {"2": 16, "3": 49, "4": 7}, "Ti": {"5": 12, "6": 21, "7": 3}}, "structure_before_relaxing_made_from_the_r2scan_host": {"lattice_angstrom": [[10.598, 0.088, -0.123], [0.089, 10.547, -0.091], [-0.128, -0.089, 11.126]], "positions_angstrom": {"O1": [3.13, 9.48, 5.54], "O2": [3.75, 8.34, 9.42], "O3": [0.63, 1.91, 8.08], "O4": [7.34, 2.26, 3.4], "O5": [7.53, 2.37, 9.15], "O6": [6.27, 10.16, 5.37], "O7": [8.81, 9.53, 0.02], "O8": [8.12, 7.13, 4.63], "O9": [8.92, 0.26, 5.01], "O10": [9.63, 1.46, 10.42], "O11": [5.44, 4.07, 9.72], "O12": [1.95, 5.38, 2.14], "O13": [6.67, 7.08, 6.96], "O14": [5.39, 8.2, 3.67], "O15": [3.64, 4.04, 0.66], "O16": [0.79, 0.66, 3.8], "O17": [9.02, 5.43, 6.49], "O18": [6.1, 1.52, 6.97], "O19": [10.34, 7.64, 5.94], "O20": [7.91, 5.31, 10.35], "O21": [2.17, 3.1, 3.22], "O22": [5.11, 6.12, 11.08], "O23": [2.23, 6.89, 5.01], "O24": [5.13, 3.42, 3.04], "O25": [3.52, 4.98, 4.67], "O26": [7.21, 5.79, 2.03], "O27": [8.35, 9.03, 6.47], "O28": [0.64, 10.0, 6.58], "O29": [6.01, 10.56, 2.42], "O30": [3.5, 0.93, 7.66], "O31": [9.66, 4.08, 8.82], "O32": [0.9, 4.98, 6.38], "O33": [2.56, 6.31, 10.87], "O34": [4.18, 6.16, 2.51], "O35": [1.37, 2.35, 0.89], "O36": [4.38, 1.67, 1.07], "O37": [5.25, 1.43, 9.38], "O38": [9.12, 7.21, 8.45], "O39": [0.69, 5.95, 9.11], "O40": [3.6, 5.98, 8.48], "O41": [7.16, 1.04, 0.64], "O42": [3.0, 0.09, 2.86], "O43": [9.89, 7.13, 0.0], "O44": [0.43, 8.78, 4.14], "O45": [6.05, 5.76, 4.3], "O46": [0.76, 10.27, 1.14], "O47": [2.78, 3.23, 9.5], "O48": [1.81, 7.35, 7.38], "O49": [5.58, 9.85, 10.35], "O50": [8.08, 4.43, 4.51], "O51": [7.53, 10.13, 8.44], "O52": [6.28, 7.63, 9.26], "O53": [3.29, 3.84, 7.0], "O54": [4.33, 6.8, 6.23], "O55": [10.52, 4.6, 0.42], "O56": [8.95, 1.49, 7.19], "O57": [2.75, 0.55, 10.2], "O58": [6.61, 8.27, 1.22], "O59": [4.0, 8.55, 0.94], "O60": [9.91, 2.73, 2.27], "O61": [2.97, 8.24, 3.13], "O62": [1.12, 8.0, 1.58], "O63": [0.93, 8.61, 9.83], "O64": [8.27, 8.79, 3.0], "O65": [1.73, 1.91, 5.9], "O66": [6.5, 4.29, 7.0], "O67": [9.08, 0.44, 2.24], "O68": [4.9, 9.3, 7.54], "O69": [9.97, 2.68, 5.0], "O70": [6.81, 3.5, 1.24], "O71": [4.1, 1.34, 4.84], "O72": [-0.13, 4.94, 3.57], "Ti73": [7.53, 0.26, 6.55], "Ti74": [-0.62, 4.42, 5.19], "Ti75": [2.81, 5.58, 6.51], "Ti76": [0.62, 4.04, 2.14], "Ti77": [2.39, 1.54, 4.17], "Ti78": [2.83, 2.16, 11.14], "Ti79": [10.36, 1.41, 0.96], "Ti80": [6.63, 4.93, 0.08], "Ti81": [4.56, 0.14, 6.1], "Ti82": [7.0, 7.32, 3.13], "Ti83": [5.91, 1.85, 1.92], "Ti84": [4.88, 7.5, 7.9], "Ti85": [9.0, 1.65, 3.63], "Ti86": [9.2, 8.66, 4.8], "Ti87": [9.77, 5.48, 10.18], "Ti88": [9.52, 2.36, 8.8], "Ti89": [4.16, 10.36, 9.14], "Ti90": [2.43, 2.4, 7.66], "Ti91": [1.58, 8.54, 5.8], "Ti92": [3.72, 4.79, 10.17], "Ti93": [6.8, 0.66, 9.95], "Ti94": [6.84, 4.29, 3.14], "Ti95": [7.78, 9.87, 1.47], "Ti96": [1.46, 9.57, 2.8], "Ti97": [2.67, 6.98, 1.54], "Ti98": [10.57, 8.75, 0.02], "Ti99": [10.46, 6.39, 7.28], "Ti100": [7.19, 5.58, 5.88], "Ti101": [4.5, 9.42, 2.48], "Ti102": [0.01, 1.09, 6.36], "Ti103": [2.07, 7.3, 9.3], "Ti104": [7.72, 8.19, 8.07], "Ti105": [3.97, 6.92, 4.31], "Ti106": [6.11, 2.94, 8.19], "Ti107": [3.55, 4.41, 2.94], "Ti108": [5.35, 7.99, 10.91], "N109": [5.73, 2.56, -0.02]}}, "gap_in_hse06_ev": 4.22, "gap_in_r2scan_ev": 2.98, "levels": [{"charges": "+1/0", "above_valence_edge_in_hse06_ev": 2.18, "below_conduction_edge_in_hse06_ev": 2.04, "above_valence_edge_in_r2scan_ev": 1.42}, {"charges": "0/−1", "above_valence_edge_in_hse06_ev": 2.61, "below_conduction_edge_in_hse06_ev": 1.61, "above_valence_edge_in_r2scan_ev": 1.88}, {"charges": "−1/−2", "above_valence_edge_in_hse06_ev": 3.9, "below_conduction_edge_in_hse06_ev": 0.31, "above_valence_edge_in_r2scan_ev": 3.04}, {"charges": "−2/−3", "above_valence_edge_in_hse06_ev": 1.94, "below_conduction_edge_in_hse06_ev": 2.27, "above_valence_edge_in_r2scan_ev": 1.29}, {"charges": "−1/−3", "above_valence_edge_in_hse06_ev": 2.92, "below_conduction_edge_in_hse06_ev": 1.29, "above_valence_edge_in_r2scan_ev": 2.16}], "vertical_levels": [{"from_charge": "+1", "to_charge": "0", "above_valence_edge_in_hse06_ev": 3.5, "below_conduction_edge_in_hse06_ev": 0.72}, {"from_charge": "0", "to_charge": "+1", "above_valence_edge_in_hse06_ev": 0.85, "below_conduction_edge_in_hse06_ev": 3.37}, {"from_charge": "0", "to_charge": "−1", "above_valence_edge_in_hse06_ev": 3.8, "below_conduction_edge_in_hse06_ev": 0.42}, {"from_charge": "−1", "to_charge": "0", "above_valence_edge_in_hse06_ev": 1.33, "below_conduction_edge_in_hse06_ev": 2.89}, {"from_charge": "−2", "to_charge": "−1", "above_valence_edge_in_hse06_ev": 0.36, "below_conduction_edge_in_hse06_ev": 3.85}, {"from_charge": "−2", "to_charge": "−3", "above_valence_edge_in_hse06_ev": 3.17, "below_conduction_edge_in_hse06_ev": 1.05}, {"from_charge": "−3", "to_charge": "−2", "above_valence_edge_in_hse06_ev": 0.88, "below_conduction_edge_in_hse06_ev": 3.34}], "u_by_charge_in_hse06_ev": {"0": 0.43, "−1": 1.3, "−2": -1.96}, "states_in_hse06": [{"charge": "+1", "unpaired_electrons": 2, "carriers": "on or beside the defect", "lowest_of_the_charges_tried_at_fermi_levels": "below 2.18 eV", "formation_energy_in_hse06_ev": 1.74, "formation_energy_in_r2scan_ev": 2.29, "correction_included_in_hse06_ev": 0.14, "bonds_of_the_added_N": "O at 1.21, Ti at 2.09, Ti at 2.26, Ti at 2.43 Å", "new_bonds_between_anions": ["O70–N109 at 1.21 Å"], "atoms_with_most_spin": [{"atom": "N109", "spin": 0.82}, {"atom": "O70", "spin": 0.82, "from_the_added_atom_angstrom": 1.2, "bonds": "N at 1.21 Å"}], "other_minima": [{"uncorrected_energy_over_this_in_hse06_ev": 0.05, "unpaired_electrons": 0}, {"uncorrected_energy_over_this_in_hse06_ev": 0.23, "unpaired_electrons": 2}], "unpaired_electrons_tried_in_either_method": [0, 2], "starts": {"HSE06": 3, "r²SCAN": 15}, "largest_force_ev_per_angstrom": 0.031, "relaxed_positions_of_atoms_that_moved_over_0.15_angstrom": {"O6": [6.19, 10.19, 5.51], "O18": [6.37, 1.75, 6.92], "O20": [7.89, 5.54, 10.29], "O29": [5.92, 10.59, 2.6], "O31": [9.64, 4.0, 8.97], "O41": [7.04, 0.9, 0.66], "O56": [9.03, 1.4, 7.28], "O58": [6.5, 8.37, 1.24], "O60": [10.06, 2.67, 2.36], "O66": [6.5, 4.42, 7.08], "O70": [8.15, 3.29, 0.66], "Ti80": [6.62, 5.17, -0.01], "Ti81": [4.37, 0.01, 6.05], "Ti83": [5.85, 1.71, 2.01], "N109": [7.01, 3.4, 1.04]}}, {"charge": "0", "unpaired_electrons": 1, "carriers": "on or beside the defect", "lowest_of_the_charges_tried_at_fermi_levels": "above 2.18 eV and below 2.61 eV", "formation_energy_in_hse06_ev": 3.92, "formation_energy_in_r2scan_ev": 3.71, "bonds_of_the_added_N": "O at 1.28, Ti at 1.97, Ti at 2.06, Ti at 2.34 Å", "new_bonds_between_anions": ["O70–N109 at 1.28 Å"], "atoms_with_most_spin": [{"atom": "N109", "spin": 0.43}, {"atom": "O70", "spin": 0.41, "from_the_added_atom_angstrom": 1.3, "bonds": "N at 1.28, Ti at 2.03 Å"}], "other_minima": [{"uncorrected_energy_over_this_in_hse06_ev": 0.1, "unpaired_electrons": 1}], "unpaired_electrons_tried_in_either_method": [1, 3], "starts": {"HSE06": 3, "r²SCAN": 24}, "largest_force_ev_per_angstrom": 0.013, "relaxed_positions_of_atoms_that_moved_over_0.15_angstrom": {"O20": [7.93, 5.6, 10.22], "O31": [9.65, 3.99, 8.98], "O38": [9.15, 7.36, 8.4], "O70": [7.86, 3.45, 0.53], "Ti80": [6.69, 5.01, -0.04], "N109": [6.71, 3.4, 1.1]}}, {"charge": "−1", "unpaired_electrons": 0, "carriers": "on or beside the defect", "lowest_of_the_charges_tried_at_fermi_levels": "above 2.61 eV and below 2.92 eV", "formation_energy_in_hse06_ev": 6.52, "formation_energy_in_r2scan_ev": 5.59, "correction_included_in_hse06_ev": -0.04, "bonds_of_the_added_N": "O at 1.41, Ti at 1.88, Ti at 2.00 Å", "new_bonds_between_anions": ["O11–N109 at 1.41 Å"], "other_minima": [{"uncorrected_energy_over_this_in_hse06_ev": 0.09, "unpaired_electrons": 0}], "unpaired_electrons_tried_in_either_method": [0, 2], "starts": {"HSE06": 2, "r²SCAN": 23}, "largest_force_ev_per_angstrom": 0.025, "relaxed_positions_of_atoms_that_moved_over_0.15_angstrom": {"O11": [5.33, 4.17, 9.1], "O15": [3.43, 4.03, 0.79], "O18": [6.12, 1.47, 6.82], "O37": [5.31, 1.38, 9.22], "O66": [6.62, 4.21, 6.8], "O70": [6.96, 3.52, 1.43], "Ti80": [6.71, 5.02, 0.28], "Ti106": [6.23, 2.86, 7.97], "N109": [5.49, 3.79, -0.69]}}, {"charge": "−2", "unpaired_electrons": 1, "carriers": "on or beside the defect", "formation_energy_in_hse06_ev": 10.42, "formation_energy_in_r2scan_ev": 8.62, "correction_included_in_hse06_ev": -0.11, "bonds_of_the_added_N": "Ti at 1.97, Ti at 2.02, Ti at 2.07 Å", "atoms_with_most_spin": [{"atom": "N109", "spin": 0.84}], "other_minima": [{"uncorrected_energy_over_this_in_hse06_ev": 0.19, "unpaired_electrons": 1}], "unpaired_electrons_tried_in_either_method": [1], "starts": {"HSE06": 2, "r²SCAN": 22}, "largest_force_ev_per_angstrom": 0.034, "relaxed_positions_of_atoms_that_moved_over_0.15_angstrom": {"O1": [3.11, 9.23, 5.32], "O3": [0.7, 1.85, 8.2], "O6": [6.12, 10.39, 5.63], "O7": [8.89, 9.34, 0.14], "O10": [9.76, 1.41, 10.58], "O13": [6.61, 7.23, 6.89], "O15": [3.83, 4.12, 0.71], "O16": [0.99, 0.65, 3.59], "O18": [6.81, 2.07, 6.7], "O21": [1.96, 3.28, 3.43], "O24": [5.29, 3.61, 3.24], "O28": [0.75, 9.99, 6.48], "O29": [5.75, 10.77, 2.42], "O30": [3.31, 0.71, 7.52], "O31": [9.7, 3.93, 8.93], "O35": [1.5, 2.26, 0.98], "O36": [3.77, 2.22, 2.2], "O37": [5.22, 1.51, 8.78], "O38": [9.14, 7.45, 8.35], "O41": [7.27, 0.96, 0.7], "O42": [3.07, -0.11, 2.64], "O43": [10.0, 7.03, -0.07], "O47": [2.85, 3.28, 9.63], "O49": [5.49, 9.97, 10.23], "O51": [7.38, 10.2, 8.34], "O56": [9.12, 1.26, 7.4], "O57": [2.89, 0.63, 10.23], "O58": [6.39, 8.55, 1.27], "O59": [3.93, 8.46, 0.82], "O61": [3.04, 8.12, 3.02], "O64": [8.17, 8.88, 3.08], "O66": [6.34, 4.58, 7.08], "O68": [4.73, 9.19, 7.44], "O71": [3.89, 1.26, 4.87], "O72": [-0.27, 5.03, 3.66], "Ti75": [2.75, 5.42, 6.24], "Ti76": [0.55, 4.12, 2.35], "Ti77": [2.61, 1.5, 3.64], "Ti78": [3.04, 2.24, 11.24], "Ti79": [10.57, 1.38, 1.09], "Ti81": [4.24, -0.11, 6.02], "Ti83": [5.76, 2.0, 2.02], "Ti87": [9.83, 5.31, 10.26], "Ti88": [9.57, 2.22, 8.96], "Ti89": [4.06, 10.33, 9.03], "Ti90": [2.36, 2.32, 7.54], "Ti91": [1.48, 8.39, 5.75], "Ti93": [6.47, 0.96, 10.1], "Ti98": [10.66, 8.63, 0.02], "Ti101": [4.64, 9.27, 2.35], "Ti104": [7.66, 8.35, 8.01], "Ti106": [6.25, 2.97, 8.08], "Ti107": [3.52, 4.2, 2.74], "N109": [5.14, 1.91, 0.16]}}, {"charge": "−3", "unpaired_electrons": 0, "lowest_of_the_charges_tried_at_fermi_levels": "above 2.92 eV", "formation_energy_in_hse06_ev": 12.37, "formation_energy_in_r2scan_ev": 9.91, "correction_included_in_hse06_ev": -0.04, "bonds_of_the_added_N": "Ti at 1.84, Ti at 1.86, Ti at 1.92 Å", "unpaired_electrons_tried_in_either_method": [0, 2], "starts": {"HSE06": 1, "r²SCAN": 16}, "largest_force_ev_per_angstrom": 0.035, "relaxed_positions_of_atoms_that_moved_over_0.15_angstrom": {"O1": [3.12, 9.21, 5.3], "O3": [0.68, 1.85, 8.24], "O5": [7.52, 2.35, 9.33], "O6": [6.1, 10.4, 5.61], "O7": [8.9, 9.36, 0.16], "O10": [9.76, 1.42, 10.61], "O11": [5.54, 4.18, 9.78], "O13": [6.59, 7.22, 6.87], "O15": [3.79, 4.18, 0.73], "O16": [0.99, 0.66, 3.57], "O18": [6.84, 2.06, 6.71], "O21": [1.95, 3.3, 3.43], "O22": [5.22, 6.26, 11.11], "O23": [2.16, 6.83, 4.88], "O24": [5.3, 3.64, 3.2], "O26": [7.26, 5.95, 2.06], "O27": [8.32, 9.03, 6.31], "O28": [0.77, 9.99, 6.49], "O29": [5.75, 10.77, 2.48], "O30": [3.29, 0.69, 7.5], "O31": [9.68, 3.92, 8.94], "O35": [1.52, 2.26, 0.99], "O36": [3.76, 2.25, 2.21], "O37": [5.18, 1.53, 8.76], "O38": [9.17, 7.48, 8.33], "O41": [7.28, 0.99, 0.79], "O42": [3.08, -0.1, 2.61], "O43": [10.01, 7.03, -0.08], "O47": [2.88, 3.28, 9.65], "O49": [5.51, 9.98, 10.2], "O50": [8.01, 4.42, 4.65], "O51": [7.37, 10.14, 8.23], "O54": [4.22, 6.69, 6.21], "O56": [9.11, 1.23, 7.44], "O57": [2.89, 0.64, 10.2], "O58": [6.39, 8.58, 1.26], "O59": [3.94, 8.48, 0.81], "O61": [3.04, 8.14, 3.02], "O64": [8.16, 8.88, 3.08], "O65": [1.63, 1.98, 6.0], "O66": [6.33, 4.56, 7.07], "O68": [4.72, 9.18, 7.42], "O70": [6.91, 3.65, 1.31], "O71": [3.85, 1.27, 4.87], "O72": [-0.29, 5.03, 3.66], "Ti75": [2.75, 5.4, 6.23], "Ti76": [0.55, 4.13, 2.36], "Ti77": [2.62, 1.52, 3.61], "Ti78": [3.1, 2.24, 11.27], "Ti79": [10.59, 1.4, 1.11], "Ti81": [4.23, -0.11, 6.01], "Ti83": [5.77, 2.0, 1.95], "Ti87": [9.84, 5.31, 10.26], "Ti88": [9.52, 2.21, 8.99], "Ti89": [4.07, 10.34, 9.01], "Ti91": [1.49, 8.4, 5.74], "Ti93": [6.29, 1.1, 10.29], "Ti101": [4.67, 9.3, 2.35], "Ti104": [7.65, 8.33, 7.97], "Ti106": [6.25, 2.94, 8.09], "Ti107": [3.51, 4.22, 2.74], "N109": [5.11, 1.95, 0.21]}}]}